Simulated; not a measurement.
{"formula": "CaMnCuGe2", "space_group": "I-4m2", "property": "orbital make-up of the electronic states", "method": {"name": "r²SCAN, with Löwdin's projections of the states", "program": "our DFT code", "known_error": "In our tests on 61 crystals, our DFT code and VASP agreed within 0.05 eV on a centre and 1 point on a share nine times in ten, but another choice of orbitals often changes a share by 10 to 60% of itself, and typically moves a centre by 0.1 eV, or by 0.3 for an early metal's d and 0.7 for a metal's p."}, "notes": ["Our DFT code projects the states on free atoms' orbitals, made orthogonal by Löwdin's method, and our own script averages over energy, so counts and shares are approximate.", "A shell's centre is the mean energy of the middle 80% of its filled states, over all its element's atoms, and its marks are the means around their 10% and 90% points. Its count includes its share of the bonds, so a formally empty shell has one too.", "Energies are from the Fermi level, and states are counted down to −12 eV, or −17 for Ge 4s and Ge 4p. A shell may have gaps between its marks, so its centre is a mean and needn't be a level. Weight in a distant band can pull a mark far out, and the centre too.", "Densities of states are of both spins, and are converged to about 5%, except beside narrow peaks and in dips. Those at the Fermi level are averaged over about 0.1 eV, so beside a steep edge they take in its tail.", "The rest of the states lies in shells that aren't named, such as most elements' outer s, or in no orbital, as between the atoms. Most metals' empty p shells aren't projected on, so their neighbours' counts and shares take in part of that weight.", "The empty d shell of Ca is projected on for the shares, and not for the counts.", "The d shell of Ca is wide enough to take in part of the neighbours' states, so its weight at the Fermi level can be too high.", "The remaining notes are on the crystal's structure and ground state.", "r²SCAN can give a metal moments that are too large, or that the real one lacks, and can choose the wrong order."], "values": {"filled_shells": {"Mn 3d": {"electrons_per_atom": 5.6, "centre_eV": -3.2, "lower_mark_eV": -4.6, "upper_mark_eV": -1.2}, "Cu 3d": {"electrons_per_atom": 9.7, "centre_eV": -3.35, "lower_mark_eV": -4.2, "upper_mark_eV": -2.3}, "Ge 4s": {"electrons_per_atom": 1.5, "centre_eV": -9.05, "lower_mark_eV": -10.7, "upper_mark_eV": -4.0}, "Ge 4p": {"electrons_per_atom": 3.6, "centre_eV": -3.05, "lower_mark_eV": -5.9, "upper_mark_eV": -0.9}}, "states_at_the_fermi_level_per_eV_per_atom": 0.21, "mean_states_per_eV_per_atom_in_ranges_from_the_fermi_level": {"−1.5 to 0 eV": 0.45, "−0.3 to 0 eV": 0.22, "0 to 0.3 eV": 0.3, "0 to 1.5 eV": 0.43}, "shares_at_the_fermi_level_percent": {"Ge 4p": 41, "Mn 3d": 26, "Ca 3d": 13, "Cu 3d": 7, "Ge 4s": 4, "the rest": 9}, "states_at_the_fermi_level_per_eV_per_atom_of_its_element": {"Ca 3d": 0.14, "Mn 3d": 0.27, "Cu 3d": 0.069, "Ge 4s": 0.022, "Ge 4p": 0.21}}, "structure": {"cell": {"a": 4.145, "c": 10.596}, "sites": [["Ca", "2a", 0, 0, 0], ["Mn", "2c", 0, 0.5, 0.25], ["Cu", "2d", 0, 0.5, 0.75], ["Ge", "4e", 0, 0, 0.3805]], "relaxed_in": "r²SCAN", "starting_structure": "a calculated one from the Alexandria database"}, "ground_state": {"method": "r²SCAN", "program": "our DFT code", "energy_above_hull_meV_per_atom": 13, "magnetic_order": "antiferromagnetic"}, "notes_on_the_results": {"notes": ["Within 1.5 eV of the Fermi level the density of states, per eV and atom and averaged over about 0.1 eV, is highest (0.72) at −1.25 eV. Within 1.5 eV of the Fermi level it is lowest (0.21) at −0.10 eV."]}, "run_times": {"this_property": ["Our DFT code, r²SCAN single point with density of states, 2 runs (10 atoms, 324 k-points, 1,792-point k-mesh for the density of states, spin-polarised): 44 to 48 s each on 16 vCPUs (AMD EPYC).", "Of these, the runs added for the analysis of the shells (methods run: r²SCAN) used 12 vCPU-minutes.", "Of these, the runs added for the analysis of the Fermi level (methods run: r²SCAN) used 13 vCPU-minutes.", "A calculation may also rest on runs that weren't added for it."]}}